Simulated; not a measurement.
{"kind": "the pinning of a ferroelectric domain wall by a point defect", "material": "BaTiO₃", "phase": "the tetragonal perovskite (P4mm), whose non-polar parent is cubic", "condition": "a bulk crystal with a and b held at SrTiO₃'s measured lattice constant (doi:10.1007/s002690000103) and c relaxed, as in an epitaxial film", "wall": "180° wall on (100)", "defect": "Fe in place of Ti paired with a vacancy of O, with a charge of +1", "site": "at (0.5, 0.5, 0.5) and (0, 0.5, 0.5) of the non-polar parent's cell", "method": "Plane-wave PAW DFT at 0 K, with no applied field and no zero-point energy, in our DFT code, whose builds are named with the runs below. The main method is r²SCAN+rVV10, on whose forces the structures were relaxed. The periodic cell has 180 sites and two walls, and is 35 Å long. Its vectors are held at the clean cell's, midway through a step. The defect repeats every 7.8 Å along the wall, one to 65 Å², and every energy is for that area. A uniform background balances its charge, with no correction. Its images make a charged sheet, whose field can attract a wall that is more polarisable than a domain. One wall was put at 4 places, 3.9 Å apart. At each, the defect began on its own site, wherever the switching had carried that, and its diffusion wasn't searched. Deep in a domain the defect lies 10.7 Å or more from either wall. Each time DFT relaxed it, the learned potential PET-MAD then relaxed 11 shaken copies, and DFT tried the lowest other forms that it found, and those from the wall's other places, if any. A wall's stated distance leaves out any slide or lean of under a fifth of a step. At its lowest place, the host's moves and any empty site count from a clean cell whose wall lies only about there, which can shift them by 0.1 Å or more. A climbing elastic band joins each place to the next. It began on the clean wall's path, and on another too where PET-MAD found a lower one from other orders of the moving rows. The wall was held flat, so that all the rows of atoms in one plane reverse together, and PET-MAD proposed the band's steps. A wall that moves row by row meets lower barriers. The values in r²SCAN, PBEsol, LDA and HSE06 are single points on the main method's structures, which tend to agree better than separate relaxations would. In one test such points' barriers in the LDA and HSE06 changed by 15 mJ/m² with the cell's length, or about a fifth of a typical 180° wall's. Our DFT code's energies are on a shifted 3×3×1 k-mesh, where the relaxations and the images of the bands had 2×2×1, at a cutoff of 540 eV (510 in HSE06). Its search for lower electronic states was on for each of those points, and the defect's were spin-polarised.", "numerical_checks": "For 55 cases in AlN, GaN and ZnO, a cell of 1.5 or 2 times the area, with longer columns, changed 54 bindings by 0.012 eV on average (7% of their mean size, and 0.15 eV at most, though some under 0.04 eV rose by half or more), and one by 0.22 eV, or 46% (GaN's N vacancy with a charge of +3, which took another form in the wider cell). But the barrier through the defect, less the clean wall's, fell in 46 of the 47 that have one, on average by about 100% of its mean size, and in nine enough to change its sign. For three defects in PbTiO₃, at 2.25 times the area, those two changes were 27% and 87%. For six at HfO₂'s Pbca wall, at twice the area, they were 7% and 104%, and for a charged vacancy the second changed sign. At another of HfO₂'s (010) walls three bindings fell by 8 to 38%, most for a charged vacancy that had held the wall partway through a step. So barriers, and such bindings, hold only for the cell that is named. Other walls of fluorites, and the niobates, hadn't been compared so. In 16 cases VASP's bindings on the same structures differed by 4% on average. Three times as many shaken copies changed none of 15 defects in AlN, HfO₂ and PbTiO₃ by over 1 meV, but shakes can miss a lower form altogether. Only fluorites can have had such starts, and the method says if they did. ", "series": ["The 180° wall on (100), in BaTiO₃, a bulk crystal with a and b held at SrTiO₃'s measured lattice constant (doi:10.1007/s002690000103) and c relaxed, as in an epitaxial film, with a defect at (0.5, 0.5, 0.5) and (0, 0.5, 0.5) of the non-polar parent's cell, in a supercell of 180 sites, changing the defect"], "lab_check": "No measured barrier or binding energy was found, nor any directly measured wall energy, so those are unchecked. The check on walls' widths was missed. In the main method PbTiO₃'s 90° wall has a width 2ξ of 3.5 Å, against 10 to 15 Å imaged at room temperature (65 to 77% less), and its energy of 70 mJ/m² is 40% above an estimate from those images (both as quoted in arXiv:cond-mat/0109257). Its 180° wall on SrTiO₃'s lattice goes from −90% to +90% in 1.4 cells, against 2 to 3 (arXiv:2209.01912). BaTiO₃'s 90° wall couldn't be compared, since its unstrained tetragonal phase is unstable at 0 K. PbTiO₃'s c/a is 1.086 in the main method and 1.167 in plain r²SCAN, against 1.064 at room temperature (2 and 10% more; doi:10.1107/S2052520616005114). Fe paired with an oxygen vacancy pins walls more than Nb does, as the hardening of PZT suggests (PMC5458888).", "frame": "The wall lies in the xy plane, with the domain A above it and B below, and a step moves it upwards, so that B grows. From the non-polar parent, A's cations are shifted against its anions towards +x, and B's towards −x, and at a 90° wall both towards +z as well. A row is a line of atoms along x.", "meanings": "The binding energy is how far the lowest of the wall's places lies below the defect deep in the domain that it prefers. It's about zero or negative for a defect that repels the wall. The highest climb is the largest rise from any place to a later one as the wall passes, where steps beyond those calculated are taken to have the clean barrier.", "binding_energy_eV": {"r²SCAN+rVV10": 0.039, "r²SCAN": 0.039, "PBEsol": 0.04, "LDA": 0.042, "HSE06": 0.045}, "energy_deep_in_B_less_that_deep_in_A_eV": {"r²SCAN+rVV10": -0.001, "r²SCAN": -0.001, "PBEsol": -0.001, "LDA": -0.002, "HSE06": -0.001}, "clean_wall's_barrier_eV": {"r²SCAN+rVV10": 0.321, "r²SCAN": 0.337, "PBEsol": 0.335, "LDA": 0.378, "HSE06": 0.435}, "barrier_of_the_step_through_the_defect_upwards_and_downwards_eV": {"r²SCAN+rVV10": [0.209, 0.179], "r²SCAN": [0.221, 0.191], "PBEsol": [0.234, 0.203], "LDA": [0.275, 0.242], "HSE06": [0.286, 0.249]}, "highest_climb_to_pass_the_defect_upwards_and_downwards_eV": {"r²SCAN+rVV10": [0.37, 0.361], "r²SCAN": [0.387, 0.377], "PBEsol": [0.384, 0.376], "LDA": [0.428, 0.421], "HSE06": [0.493, 0.48]}, "agreement": "The methods agree on the sign of the defect's binding energy to the wall, and span 13% of the largest value. The methods agree on the sign of the barrier of the step through the defect, as the mean of its two directions, less the clean wall's, and span 30% of the largest value. The methods agree on the sign of the highest climb to pass the defect, in the harder direction, less the clean wall's barrier, and span 16% of the largest value.", "as_the_wall_passes": {"states": ["defect deep in A", "wall 4.8 Å below the pair's middle", "top of band 1", "wall 1.0 Å below the pair's middle", "top of band 2", "wall 2.9 Å above the pair's middle", "top of band 3", "wall 6.8 Å above the pair's middle", "defect deep in B"], "energies_eV": {"r²SCAN+rVV10": [0.0, -0.013, 0.258, -0.039, 0.17, -0.009, 0.331, 0.001, -0.001], "r²SCAN": [0.0, -0.014, 0.273, -0.04, 0.181, -0.009, 0.347, 0.001, -0.001], "PBEsol": [0.0, -0.015, 0.273, -0.041, 0.193, -0.01, 0.343, 0.0, -0.001], "LDA": [0.0, -0.017, 0.313, -0.044, 0.231, -0.01, 0.385, 0.0, -0.002], "HSE06": [0.0, -0.015, 0.362, -0.046, 0.24, -0.009, 0.447, 0.0, -0.001]}}, "in_r²SCAN+rVV10": {"clean_wall_energy_mJ_per_m2": 18, "single_domain": {"lattice_Å": {"a": 3.905, "c": 4.159}, "tensile_stress_GPa": {"a": -4.9, "c": 0.0}, "change_of_polarisation_as_the_wall_passes_by_Berry_phases_µC_per_cm2": 86.8}, "deep_in_A": {"Fe in place of Ti": {"distances_to_the_nearest_counter_ions_Å": [1.85, 1.91, 1.95, 1.95, 2.38, 4.16], "Bader_charge": 1.7, "moment_µB": 3.92}, "a vacancy of O": {"distances_of_the_nearest_counter_ions_from_the_empty_site_Å": [2.15, 2.18, 2.86, 2.86, 2.93, 2.94]}, "from_the_first_part_to_the_second_Å": [-0.18, 0.0, -2.15], "furthest_move_of_a_host_atom": "Ti, by 0.23 Å"}, "deep_in_B": {"Fe in place of Ti": {"distances_to_the_nearest_counter_ions_Å": [1.85, 1.91, 1.95, 1.95, 2.38, 4.16], "Bader_charge": 1.7, "moment_µB": 3.92}, "a vacancy of O": {"distances_of_the_nearest_counter_ions_from_the_empty_site_Å": [2.15, 2.18, 2.86, 2.86, 2.93, 2.94]}, "from_the_first_part_to_the_second_Å": [0.18, 0.0, -2.15], "furthest_move_of_a_host_atom": "Ti, by 0.23 Å"}, "at_the_lowest_of_the_wall's_places": {"Fe in place of Ti": {"distances_to_the_nearest_counter_ions_Å": [1.85, 1.92, 1.95, 1.95, 2.36, 4.17], "Bader_charge": 1.7, "moment_µB": 3.92}, "a vacancy of O": {"distances_of_the_nearest_counter_ions_from_the_empty_site_Å": [2.15, 2.18, 2.89, 2.89, 2.9, 2.91]}, "from_the_first_part_to_the_second_Å": [-0.13, 0.0, -2.15], "furthest_move_of_a_host_atom": "Ti, by 0.23 Å"}}, "from_the_last_filled_level_to_the_first_empty_one_on_the_k-mesh_deep_in_A_deep_in_B_and_at_the_lowest_place_eV": {"r²SCAN+rVV10": [1.54, 1.54, 1.54], "HSE06": [3.22, 3.22, 3.21], "with_the_walls_and_no_defect": {"r²SCAN+rVV10": 2.52, "HSE06": 3.63}}, "structure_in_r²SCAN+rVV10": {"about": "The atoms within 3.9 Å of the first-named part of the defect at the lowest of the wall's places, in Å from it.", "atoms": ["Fe 0.000 0.000 0.000", "O -0.160 0.001 1.839", "O 1.901 0.000 -0.258", "O -0.186 -1.916 -0.317", "O -0.185 1.918 -0.317", "O -2.346 0.000 -0.236", "Ba 2.010 -1.948 1.763", "Ba 2.010 1.948 1.763", "Ba -2.145 -1.939 1.759", "Ba -2.145 1.939 1.759", "Ba 1.991 -1.983 -2.096", "Ba 1.992 1.984 -2.097", "Ba -2.250 -1.968 -2.147", "Ba -2.250 1.969 -2.147", "Ti 0.028 0.000 3.770"]}, "run_times": ["r²SCAN+rVV10 relaxation of the unit cell in our DFT code, with starts or steps proposed by the learned potential PET-MAD, and its Berry phases, 2 runs (5 atoms): 30 to 33 s each on 8 vCPUs (AMD EPYC).", "r²SCAN+rVV10 relaxations and elastic bands of a clean wall in our DFT code, with starts or steps proposed by the learned potential PET-MAD (45 atoms): 736 s on 8 vCPUs (AMD EPYC).", "r²SCAN+rVV10 single points in our DFT code, with a search for lower electronic states (45 atoms): 212 s on 8 vCPUs (AMD EPYC).", "r²SCAN+rVV10 relaxations and elastic bands of the clean wall in the defect's cell, in our DFT code, with starts or steps proposed by the learned potential PET-MAD (180 atoms): 1,840 s on 32 vCPUs (AMD EPYC).", "r²SCAN+rVV10 relaxations of the defect with the wall at one place, in our DFT code, with starts or steps proposed by the learned potential PET-MAD, 6 runs (179 atoms): 327 to 817 s each on 32 vCPUs (AMD EPYC 9755, Intel Xeon).", "r²SCAN+rVV10 relaxations in our DFT code, where the defect's forms at the wall's places differed, from each other's: 7 s on 32 vCPUs (Intel Xeon).", "r²SCAN+rVV10 elastic bands of one step of the wall, in our DFT code, with starts or steps proposed by the learned potential PET-MAD, 3 runs (179 atoms): 867 to 2,486 s each on 32 vCPUs (AMD EPYC, Intel Xeon).", "r²SCAN+rVV10 single points in our DFT code, with a search for lower electronic states, 2 runs (179 to 180 atoms): 961 to 2,609 s each on 32 vCPUs (AMD EPYC).", "r²SCAN single points in our DFT code, with a search for lower electronic states, 2 runs (179 to 180 atoms): 653 to 2,223 s each on 32 vCPUs (AMD EPYC).", "PBEsol single points in our DFT code, with a search for lower electronic states, 2 runs (179 to 180 atoms): 346 to 1,548 s each on 32 vCPUs (AMD EPYC).", "LDA single points in our DFT code, with a search for lower electronic states, 2 runs (179 to 180 atoms): 200 to 3,265 s each on 32 vCPUs (AMD EPYC, Intel Xeon).", "HSE06 single points in our DFT code, with a search for lower electronic states, 2 runs (179 to 180 atoms): 204 to 1,040 s each on one H100."]}